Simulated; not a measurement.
{"formula": "LaMn3Rh4O12", "space_group": "Im-3", "property": "magnetic ordering temperature, exchange couplings and magnons", "method": {"name": "r²SCAN+U (U = 1.7 eV on Mn) fit to collinear orders' energies, with a classical Monte Carlo", "program": "The DFT code and UppASD 6.0.2", "known_error": "On oxides and fluorides with a U it was mostly too low, and came within a quarter of the measured ordering temperature for 7 of 9 in our first test but only 1 of 11 in a second, where it gave 0.1 to 2 times the measured one, and it was far too high for a ferromagnetic iodide."}, "notes": ["The couplings are from the energies of collinear orders, with the relaxed crystal held. 12 runs were made, in cells of up to 40 atoms. The k-meshes have 48 to 125 points.", "The Curie–Weiss temperature is much rougher than an ordering temperature, and can have the wrong sign where couplings compete.", "A coupling's neighbours are the number of such pairs that an atom of its first site has, on average.", "With the same couplings, quantum spins S would have mean-field and Curie–Weiss temperatures (S + 1)/S times as large as these classical ones.", "With a U the couplings and magnons may still be too strong. Classical spins order too low, which can hide that in the temperature.", "The remaining notes are on the crystal's structure and ground state.", "In our tests on oxides, the gap in r²SCAN with a U missed measured ones by 0.5 eV on average, and was about as often too wide as too narrow.", "r²SCAN+U can choose the wrong magnetic order, or give one to a crystal that really has none."], "caution": "Some of these results are doubtful; see the notes after them.", "values": {"neel_temperature_K": null, "mean_field_temperature_K": 26, "curie_weiss_temperature_K": -50, "model_keeps_the_order": true, "magnon_bandwidth_meV": null, "mean_spins_with_what_they_induce_μB": {"Mn": 4.0}, "chief_couplings": [{"pair": "Mn–Mn", "distance_Å": 3.77, "neighbours": 4, "spins": "opposed", "J_meV": -2.58}, {"pair": "Mn–Mn", "distance_Å": 5.33, "neighbours": 8, "spins": "parallel", "J_meV": -0.17}, {"pair": "Mn–Mn", "distance_Å": 6.52, "neighbours": 8, "spins": "opposed", "J_meV": 0.07}, {"pair": "Mn–Mn", "distance_Å": 7.53, "neighbours": 2, "spins": "parallel", "J_meV": -0.91}]}, "structure": {"cell": {"a": 7.531}, "sites": [["La", "2a", 0, 0, 0], ["Mn", "6b", 0, 0.5, 0.5], ["Rh", "8c", 0.25, 0.25, 0.25], ["O", "24g", 0, 0.1722, 0.3127]], "relaxed_in": "r²SCAN+U (U = 1.7 eV on Mn)", "starting_structure": "a calculated one from the Open Quantum Materials Database"}, "ground_state": {"method": "r²SCAN+U", "program": "dft", "energy_above_hull_meV_per_atom": 0, "magnetic_order": "antiferromagnetic"}, "notes_on_the_results": {"notes": ["They are fitted to E = −Σ J e·e over pairs of unit vectors, so a positive J favours parallel spins. There are 6 couplings, out to 7.5 Å, which take in those of longer bonds. Of the couplings, 2 are too small to tell from none, and taken as none. The fit misses the energies by 0.06 meV per spin, where those energies span 9.8 meV per spin.", "All of one atom's couplings add up to: Mn +6.64 meV. In such a sum each counts as positive where it favours this order. In the model, parallel spins lie 9.8 meV per spin above this order, with the structure held.", "Cooled in UppASD, the model ends in a spiral or canted state, 0.02 meV per spin below this order. That gain is only 0.7% of the cooled state's energy. In that state the Mn–Mn pairs at 3.77 Å that are opposed in this order have a mean cosine of −0.91, and the Mn–Mn pairs at 7.53 Å that are parallel in this order have a mean cosine of +0.67. That is so near to this order that it counts as the same.", "In a classical Monte Carlo (UppASD) it orders at 1.4 K, against 26 K in mean field. Many other orders have almost the same energy, and the order in which the simulated sample began may only be frozen in, so the Monte Carlo's figure is an upper bound.", "Since this order isn't stable in the model, it has no magnons."]}, "run_times": {"this_property": ["r²SCAN+U single point, 11 runs (spin-polarised): from 11 s (40 atoms, 54 k-points) to 43 s (40 atoms, 48 k-points) on 16 vCPUs (AMD EPYC), summing to 4.0 min.", "r²SCAN+U single point (20 atoms, 5×5×5 k-mesh, spin-polarised): 15 s on 4 vCPUs (AMD EPYC).", "UppASD, classical Heisenberg Monte Carlo temperature scan with the model's ground state (6 spins and 66 couplings per cell, supercells of some thousands of spins): 45 s on 16 vCPUs (AMD EPYC).", "Together these used 77 vCPU-minutes."]}}